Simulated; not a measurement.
{"formula": "Rb5N2I4", "space_group": "P2/m", "property": "refractive index and optical absorption", "method": {"name": "r²SCAN+rVV10 by independent particles, moved to HSE06's gap, without excitons, local fields, phonons or spin–orbit coupling", "program": "dft", "known_error": "We have no test on magnets, and in our tests on 54 other crystals with direct gaps over 1.2 eV, it missed the refractive index measured below the gap by 3% on average."}, "notes": ["The onsets share the error of HSE06's gap. We have no test on such magnets, and in our tests on 44 magnetic insulators of 3d metals HSE06 missed the measured gap by 0.7 eV on average.", "Coordinates of k are in the reciprocal axes of the conventional cell.", "The remaining notes are on the crystal's structure and ground state.", "r²SCAN+rVV10 can choose the wrong magnetic order, or give one to a crystal that really has none."], "caution": "Some of these results are doubtful; see the notes after them.", "structure": {"cell": {"a": 9.519, "b": 4.46, "c": 9.88, "beta": 91.85}, "sites": [["Rb", "1a", 0, 0, 0], ["Rb", "2m", 0.2042, 0, 0.4077], ["Rb", "2m", 0.3917, 0, 0.8241], ["N", "2m", 0.4824, 0, 0.5561], ["I", "2n", 0.1076, 0.5, 0.7005], ["I", "2n", 0.3009, 0.5, 0.1178]], "relaxed_in": "r²SCAN+rVV10", "starting_structure": "a calculated one from the Alexandria database"}, "values": {"refractive_index_at_long_wavelengths": 1.73, "electronic_permittivity": 2.99, "refractive_index_at_589_nm": 1.78, "refractive_index_at_589_nm_by_polarisation": {"along b": 1.73, "at 20° from a": 1.79, "at 18° from c": 1.81}, "birefringence_at_long_wavelengths": 0.06, "birefringence_at_589_nm": 0.083, "abbe_number": null, "onset_of_direct_absorption_at_1_per_μm_eV": 2.79, "onset_above_band_gap_eV": 1.16, "onset_of_direct_absorption_at_10_per_μm_eV": 5.86, "direct_absorption_at_589_nm_per_μm": 0.051, "efficiency_of_an_ideal_solar_cell_0.5_μm_thick_by_direct_absorption_percent": 5.2}, "ground_state": {"method": "r²SCAN+rVV10", "program": "dft", "energy_above_hull_meV_per_atom": 24, "magnetic_order": "ferromagnetic", "kind_of_order_is_decided_in_this_method": false}, "notes_on_the_results": {"notes": ["Every transition is moved up by 0.99 eV, which makes the least direct gap 1.72 eV, as in HSE06. The band gap in HSE06 is 1.63 eV, and without phonons nothing is absorbed between the two.", "The transition across r²SCAN+rVV10's least direct gap, at the zone-boundary point k = (0, 0.5, 0), is forbidden or nearly so: its Kane energy 2|p|²/m is under 0.01 eV. No transition at that point up to 3.0 eV higher has a mean Kane energy of 1 eV.", "Direct absorption that is under 1 per μm, but can still matter in a thick piece, begins at the least direct gap of 1.72 eV.", "Some polarisation reaches 1 per μm at 2.73 eV, and at 5.58 eV all of them do, a spread of 2.85 eV. The first polarisation lies at 23° from c and the last along b, 90° apart.", "Up to 9 eV, the mean ε₂, smoothed by 0.1 eV, has peaks of 0.34 at 3.8 eV and 6.4 at 7.8 eV.", "Light of 589 nm lies above the direct gap, so the index there is the real part of a complex one, which we haven't tested and which can change fast with the wavelength. The mean index rises by 0.0403 from 656 to 486 nm, for an Abbe number of 19.2, which doesn't count, since the crystal absorbs at or near those wavelengths.", "Sunlight (AM1.5G) offers 24.5 mA/cm² above the band gap of 1.63 eV, of which a film 500 nm thick on a mirror, with no reflection at its front, absorbs 4.4 by direct transitions. With only the radiative loss of a perfect absorber with that gap, a film's efficiency would be 5.2%. That is as uncertain as the absorption near the edge.", "The shift exceeds the gap that it corrects, so the strength of the absorption near the edge is uncertain. Where that absorption is strong, the index is uncertain too, even at long wavelengths. In a magnet one shift for all transitions is crude, and those within an ion's own shell, which colour many such crystals, are missing. If p, d or f levels of I form a band edge, spin–orbit coupling mixes them, which can brighten a weak or forbidden transition, though not one that parity forbids, and can shrink the spread between polarisations.", "The remaining notes are on the crystal's structure and ground state.", "The magnetic order is undecided, since a rougher run with opposed spins, which are slight within the atomic spheres, ended near or below parallel spins and wasn't followed up.", "Where a spin is spread over several atoms, as here, the gap in r²SCAN+rVV10 was typically about half of HSE06's in our tests."]}, "run_times": {"this_property": ["HSE06 single point with band energies (11 atoms, 30 k-points, bands at 8 k-points, spin-polarised): 39 s on 16 vCPUs (Intel Xeon).", "r²SCAN+rVV10 single point with independent-particle optics (11 atoms, 90 k-points, 45-point k-mesh for the optics, 133 bands, k·p interpolation between the k-points, spin-polarised): 22 s on 16 vCPUs (AMD EPYC).", "r²SCAN+rVV10 single point with independent-particle optics (11 atoms, 90 k-points, 1 k-point for the optics, 20 empty bands, spin-polarised): 21 s on 16 vCPUs (AMD EPYC).", "Together these used 22 vCPU-minutes."]}}